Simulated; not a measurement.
{"formula": "C8H7Cl4N2O2", "space_group": "P2_1/m", "property": "band gap", "method": {"name": "HSE06, without phonons or spin–orbit coupling", "program": "dft", "known_error": "In our tests HSE06 closed several narrow gaps, of up to 0.3 eV, and an optical one of 0.75 eV. A zero can also be false where the real crystal has a lower symmetry."}, "notes": ["The calculation keeps the crystal's symmetry, so it could miss a gap that needs orbitals or charges to order, or atoms to pair."], "values": {"band_gap_eV": 0.0}, "structure": {"cell": {"a": 3.723, "b": 16.457, "c": 8.769, "beta": 101.12}, "sites": [["C", "2e", 0.2095, 0.25, 0.2283], ["C", "2e", 0.2929, 0.25, 0.075], ["C", "4f", 0.2943, 0.5734, 0.5171], ["C", "4f", 0.3354, 0.5431, 0.3663], ["C", "4f", 0.4728, 0.5265, 0.6502], ["H", "2e", 0.3954, 0.25, 0.7463], ["H", "2e", 0.4672, 0.25, 0.3126], ["H", "2e", 0.5942, 0.25, 0.589], ["H", "4f", 0.0547, 0.1956, 0.2462], ["H", "4f", 0.2017, 0.1988, 0.5826], ["O", "4f", 0.1155, 0.6367, 0.5327], ["N", "2e", 0.3515, 0.25, 0.626], ["N", "2e", 0.3681, 0.25, 0.9534], ["Cl", "4f", 0.135, 0.6001, 0.2089], ["Cl", "4f", 0.4349, 0.5625, 0.8294]], "relaxed_in": "r²SCAN+rVV10", "starting_structure": "a measured one from the Crystallography Open Database"}, "ground_state": {"method": "r²SCAN+rVV10", "program": "dft", "energy_above_hull_meV_per_atom": 259, "band_gap_eV": 0.0, "magnetic_order": "none"}, "notes_on_the_results": {"notes": ["The remaining notes are on the crystal's structure and ground state.", "The ground state's Fermi level lies about 0.7 eV above a gap of about 0.6 eV, with 2 electrons between them for every 46 atoms, and about 0.7 eV below a gap of about 2.0 eV, with 2 holes between them for every 46 atoms."]}, "run_times": {"this_property": ["HSE06 single point with band energies (46 atoms, 28 k-points, bands at 10 k-points): 41 s on 32 vCPUs (AMD EPYC)."]}}